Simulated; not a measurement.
{"material": "bilayer ZrSiTe", "family": "van der Waals bilayers", "design": {"layer": "ZrSiTe"}, "joint": "bilayer ZrSiTe", "method": "Two layers in vacuum, at 0 K, with their atoms and lattice relaxed in r²SCAN+rVV10 (PAW, 500 eV, and 700 eV for the lattice). They are also pressed up to 1.2 Å closer and relaxed again, and the lower minimum is kept. Stiffnesses are those between the layers' centres of mass, with each plane of atoms free to move as a whole, and that for shear is the mean of two directions. The parted layers keep the joint's lattice. Where a crystal has two unlike gaps that alternate, only one is calculated. Band gaps are found on a k-mesh, where any spin–orbit shift is r²SCAN's, and any shift to HSE06 is interpolated from a mesh that may be coarser. Energies and forces have no spin–orbit coupling or dipole correction. No other stacking, magnetic order or charge-density wave is sought.", "check_against_measurements": {"summary": "Against the shear modes of few-layer graphene, hBN and 18 stacks of chalcogenides, measured by Raman scattering or pump and probe, the mean shear stiffness was 38% off in a change between two of them, and it met the check's bar only without Bi₂Te₃ (Zhao et al., 2014), which had been set aside beforehand. It was too low in every case, and by 26 to 62% in the tellurides, among them MnBi₂Te₄ (Bartram et al., 2022), the only magnet or ternary, and one crystal's softer direction was threefold off (Froehlicher et al., 2017). Against breathing modes the normal stiffness was too low in 17 of 20 crystals, and most of its error is from Bi₂Te₃ and MnBi₂Te₄, whose measurements others contradict. The gap was 0.15 Å wider on average than 26 bulk crystals' (Crystallography Open Database), or 0.08 Å without the four whose outermost atoms are pnictogens. The work of separation missed its bar, and at 0.19 J/m² off in a change did no better than predicting none.", "properties": {"shear stiffness": {"bar": "met", "least_change_taken_as_resolved": "40%"}, "normal stiffness": {"bar": "missed, with an error in a change of 76% on all 20 crystals, against a bar of 28%, and 104% for predicting no change", "least_change_taken_as_resolved": "80%"}, "gap between the layers": {"bar": "missed, with an error in a change of 0.33 Å, against a bar of 0.15, and 0.64 for predicting no change", "least_change_taken_as_resolved": "0.35 Å"}}, "failed": {"work of separation": "an error in a change of 0.19 J/m², against a bar of 0.10 and 0.19 for predicting no change"}}, "start": "The layers began as they lie in a measured crystal (the Crystallography Open Database's entry 2009556; Bensch and Dürichen, Acta Crystallographica C, 1994). Their gap began at 2.66 Å. Once relaxed, they were pressed 1.1 Å closer and relaxed again, which led to the same energy, within 0.002 J/m².", "spins": "The calculation has no spin polarisation.", "k_mesh": [15, 15], "values": {"normal_stiffness_GPa_per_nm": 38.8, "breathing_mode_per_cm": 18.9, "breathing_mode_share_of_rigid_motion": 0.99, "shear_stiffness_GPa_per_nm": 38.2, "shear_modes_per_cm": [18.7, 18.7], "gap_between_outermost_nuclei_angstrom": 2.96, "nearest_atoms": "Te–Te", "nearest_distance_angstrom": 3.94, "work_of_separation_J_per_m2": 0.456, "rigid_pull_angstrom_and_J_per_m2": [[-0.354, 0.0486], [-0.174, 0.0097], [0.006, 0.0], [0.186, 0.0083], [0.366, 0.0286], [0.546, 0.0568], [0.726, 0.0893], [0.906, 0.1234], [1.086, 0.1573]], "one_layer_as_it_lies_in_the_joint": {"method": "r²SCAN+rVV10 without spin–orbit coupling", "band_gap_eV": 0}, "bilayer": {"method": "r²SCAN+rVV10 without spin–orbit coupling", "band_gap_eV": 0}}, "structure_before_relaxing": {"lattice_angstrom": [[3.697, 0.0, 0.0], [0.0, 3.697, 0.0], [0.0, 0.0, 32.4]], "symbols": ["Zr", "Te", "Si", "Si", "Zr", "Te", "Zr", "Te", "Si", "Si", "Zr", "Te"], "positions_angstrom": [[1.849, 0.0, 13.574], [0.0, 1.849, 14.87], [0.0, 0.0, 11.446], [1.849, 1.849, 11.446], [0.0, 1.848, 9.318], [1.849, 0.0, 8.022], [1.849, 0.0, 23.082], [0.0, 1.849, 24.378], [0.0, 0.0, 20.954], [1.849, 1.849, 20.954], [0.0, 1.848, 18.826], [1.849, 0.0, 17.53]], "layer": [0, 0, 0, 0, 0, 0, 1, 1, 1, 1, 1, 1]}, "structure": {"lattice_angstrom": [[3.6746, 0.0, 0.0], [0.0, 3.6746, 0.0], [0.0, 0.0, 32.4]], "symbols": ["Zr", "Te", "Si", "Si", "Zr", "Te", "Zr", "Te", "Si", "Si", "Zr", "Te"], "positions_angstrom": [[1.837, 0.0, 13.368], [0.0, 1.837, 14.717], [0.0, 0.0, 11.235], [1.837, 1.837, 11.235], [0.0, 1.837, 9.106], [1.837, 0.0, 7.723], [1.837, 0.0, 23.288], [0.0, 1.837, 24.671], [0.0, 0.0, 21.159], [1.837, 1.837, 21.159], [0.0, 1.837, 19.026], [1.837, 0.0, 17.677]], "layer": [0, 0, 0, 0, 0, 0, 1, 1, 1, 1, 1, 1]}, "run_times": ["r²SCAN+rVV10 relaxation of the lattice in the DFT code, 2 runs (12 atoms): 45 to 112 s each on 16 vCPUs (AMD EPYC).", "r²SCAN+rVV10 relaxation (12 atoms): 17 s on 16 vCPUs (Intel Xeon).", "r²SCAN+rVV10 relaxation, 2 runs (6 atoms): 42 to 43 s each on 4 vCPUs (Intel Xeon).", "r²SCAN+rVV10 single points, 7 runs (12 atoms): 22 to 462 s each on 16 vCPUs (AMD EPYC, Intel Xeon).", "r²SCAN+rVV10 band edges, 2 runs (6 to 12 atoms): 16 to 21 s each on 16 vCPUs (Intel Xeon)."]}